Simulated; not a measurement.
{"step": "CCH2CHC* → CCHCHC* + H*", "face": "Ir(111)", "about": "Part of a network of reactions for the thermal atomic layer deposition of Ir on itself. The slab was cut from the crystal at rev-vdW-DF2's lattice (a = 3.859 Å), and is 11.1 Å thick, with its lowest 67% of atoms held. In rev-vdW-DF2's tests of this slab with Cl, CO and an adatom, a finer k-mesh than the energies' moved an energy of adsorption by up to 0.02 eV (1.0%), a wider cell (where the site was the same) by 0.05 eV (2.3%), and more held layers by 0.06 eV (2.9%), where the percentages are of those energies' mean size.", "method": "Plane-wave PAW DFT in our DFT code. rev-vdW-DF2 made the structures and vibrations, from starts that learned potentials proposed, and r²SCAN+rVV10, optB88-vdW and RPBE are single points on those structures. optB88-vdW is close kin to rev-vdW-DF2, so their agreement shows little, and RPBE has no dispersion, so it binds large fragments too weakly. A star marks what is adsorbed. Each fragment is alone in its cell on a clean face, where a film that grows is crowded and rough. Energies are electronic, with no zero-point energy unless they say so. The slab is Ir96, with its lowest 64 atoms held, in a cell of 1.03 nm² by 27.5 Å, with a dipole correction. Its k-mesh is 2×2 shifted for structures and 3×3 shifted for energies, which are extrapolated from a Gaussian smearing of 0.2 eV. Each energy had a search for lower electronic states. rev-vdW-DF2's also tested for a magnet, and the other methods have spin only where it found one. Wavenumbers are with the slab held still, so by the reduced mass the stretch of a bond to one of its atoms is too low, by up to about half where that atom is much the lighter. Reactants and products are each at their lowest found, and apart, from runs that aren't among those timed here. Atoms count as bonded within 1.22 times the sum of their covalent radii plus 0.1 Å, and hollows of different stacking aren't told apart.", "search": "The learned potential PET-MAD began 18 scans and 40 guesses with the bonds half made, and refined the lowest, which it also tried at 24 other places. Another learned potential climbed from 32 copies of the lowest tops. DFT tried 2 of the lowest paths, and a lower one may exist. Moves between sites and conformers are taken to be faster than the step. One calculator jumped between all these structures, which is the likely cause of any warning on its trajectory's energy.", "known_errors": ["Against 15 barriers of small molecules on Ru, Rh, Ir and NiAl, derived from measurements (three are those of functionals that match molecular beams, one of them RPBE), the mean absolute error was 0.41 eV (46% of the mean size) in rev-vdW-DF2, 0.50 (55%) in r²SCAN+rVV10, 0.35 (39%) in optB88-vdW and 0.16 (18%) in RPBE. On average rev-vdW-DF2 put the 7 from the gas 0.56 eV (77%) too low, the 5 splittings on the surface 0.29 eV (31%) too low and the 3 recombinations 0.28 eV (22%) too high. In rev-vdW-DF2, 29 differences between them of over 0.2 eV (0.87 on average) were 58% off, and 86% had the right sign. So rev-vdW-DF2 missed our pass mark (0.2 eV and 25%, with differences under 50% off and 85% right in sign). RPBE met it. Trends between faces are barely tested. No measured case had a halogen, a precursor or a large ligand, or was on Mo or a silicide.", "A random 162 steps were searched again on PET-MAD alone, about three times as hard and from another seed. In rev-vdW-DF2 its top was over 0.1 eV lower (about 14% of a typical barrier) in 24, and that much higher in 11. Only 10 of the lower ones were converged saddles that lead to the products, and those were at most 0.5 eV lower.", "As a test of the program alone, VASP made r²SCAN+rVV10 single points on the same structures for 1099 steps of smaller fragments without spin. Its barriers differed from our DFT code's by a mean 0.004 eV (0.6% of their mean size), and by at most 0.03."], "outcome": "The top is a saddle that was converged on DFT's forces, with a negative curvature along its mode. DFT relaxations from its two sides gave the structures before and after it. Those could stop at 0.05 eV/Å, so either may be a shelf and no true minimum.", "top_above_the_reactants_eV": {"rev-vdW-DF2": 0.8, "r²SCAN+rVV10": 0.75, "optB88-vdW": 0.9, "RPBE": 0.93, "range": "0.18 eV, 21% of their mean size (0.15 eV without RPBE)"}, "reaction_energy_eV": {"rev-vdW-DF2": -0.14, "r²SCAN+rVV10": -0.23, "optB88-vdW": -0.08, "RPBE": -0.02, "range": "0.21 eV, 179% of their mean size (0.15 eV without RPBE)", "signs": "too near zero to tell"}, "rates": {"about": "By transition-state theory, at kT/h over the highest in free energy of the top and the two sides, with no tunnelling, diffusion or count of equivalent paths. Where two fragments meet, a constant is per site, and is to be multiplied by both coverages. The adsorbate's atoms vibrate harmonically on a rigid slab, with imaginary modes and those under 50 cm⁻¹ raised to that, which understates the entropy of what is loosely bound.", "°C": [200, 300, 400], "forward": {"rev-vdW-DF2_zero_point_change_to_the_top_eV": -0.15, "rev-vdW-DF2_prefactor_over_the_top_at_300_°C_per_s": "7.1e+12", "log10_rate_constant_per_s": {"rev-vdW-DF2": [5.8, 7.1, 8.0], "r²SCAN+rVV10": [6.4, 7.6, 8.4], "optB88-vdW": [4.8, 6.3, 7.3], "RPBE": [4.5, 6.0, 7.0], "range": [1.9, 1.6, 1.4], "range_without_RPBE": [1.6, 1.3, 1.1]}}, "backward": {"rev-vdW-DF2_zero_point_change_to_the_top_eV": -0.02, "rev-vdW-DF2_prefactor_over_the_top_at_300_°C_per_s": "5.3e+12", "log10_rate_constant_per_s": {"rev-vdW-DF2": [3.0, 4.7, 5.9], "r²SCAN+rVV10": [2.5, 4.3, 5.5], "optB88-vdW": [2.5, 4.3, 5.6], "RPBE": [2.8, 4.6, 5.8], "range": [0.5, 0.4, 0.4], "range_without_RPBE": [0.5, 0.4, 0.4]}}}, "in_rev-vdW-DF2": {"apart": {"CCH2CHC*": "C to 3 Ir (×2); C to 1 Ir", "CCHCHC*": "C to 3 Ir (×2); C to 1 Ir (×2)", "H*": "H to 1 Ir"}, "along_the_path": {"before": {"eV_against_the_top_on_the_structures_mesh": -0.74, "parting_C4–H6_Å": 1.1, "bonded": "C to 3 Ir (×2); C to 1 Ir"}, "top": {"eV_against_the_top_on_the_structures_mesh": 0.0, "parting_C4–H6_Å": 1.47, "bonded": "C to 3 Ir (×2); C to 1 Ir (×2); H to 1 Ir"}, "after": {"eV_against_the_top_on_the_structures_mesh": -0.78, "parting_C4–H6_Å": 4.13, "bonded": "C to 3 Ir (×2); C to 1 Ir (×2); H to 3 Ir"}}, "at_the_top": {"bonds_to_the_slab_Å": {"C1–Ir(s)": [2.0, 2.01, 2.09], "C2–Ir(s)": [2.29], "C4–Ir(s)": [2.34], "H6–Ir(s)": [1.69], "C7–Ir(s)": [1.99, 2.0, 2.1]}, "own_bonds_Å": {"C1–C2": 1.43, "C2–H3": 1.09, "C2–C4": 1.51, "C4–H5": 1.1, "C4–C7": 1.47}, "bader_charge_e": -0.62, "bader_charges_e": {"C1": -0.37, "C2": -0.05, "H3": 0.08, "C4": -0.02, "H5": 0.09, "H6": 0.02, "C7": -0.37}, "work_function_eV": {"clean": 5.75, "with_it": 4.89}, "d_band_centre_of_the_bonded_atoms_when_clean_eV": -2.13, "largest_move_of_a_slab_atom_Å": 0.18, "wavenumbers_cm-1": "719i 243 284 375 412 515 520 527 593 643 743 810 916 1034 1104 1153 1201 1307 1805 3007 3073", "structure_Å": "C1 0.00 0.00 1.30; C2 -0.58 -0.97 2.18; H3 -1.27 -0.72 2.99; C4 0.20 -2.26 2.23; H5 0.27 -2.81 3.18; H6 -0.69 -3.32 1.73; C7 1.33 -2.27 1.29; Ir(s) -1.50 -0.81 0.10; Ir(s) 1.39 -0.72 0.03; Ir(s) -0.08 1.63 0.13; Ir(s) -0.14 -3.23 0.13; Ir(s) 2.69 -3.17 0.14"}}, "run_times": ["a search for a fragment's poses with the learned potential PET-MAD (103 atoms): 649 s on 16 vCPUs (AMD EPYC).", "a search for a step's saddles with the learned potential PET-MAD (103 atoms): 865 s on 16 vCPUs (AMD EPYC).", "rev-vdW-DF2 search for a saddle and its ends in our DFT code, with the learned potential PET-MAD choosing the steps (103 atoms): 1,523 s on 16 vCPUs (AMD EPYC).", "rev-vdW-DF2 relaxation of a slab in our DFT code (96 atoms): 58 s on 16 vCPUs (AMD EPYC).", "rev-vdW-DF2 single point on a slab in our DFT code, with a search for lower electronic states, 3 runs (96 to 103 atoms): 30 to 618 s each on 16 vCPUs (AMD EPYC).", "r²SCAN+rVV10 single point on a slab in our DFT code, with a search for lower electronic states, 2 runs (96 to 103 atoms): 206 to 343 s each on 16 vCPUs (AMD EPYC).", "optB88-vdW single point on a slab in our DFT code, with a search for lower electronic states, 2 runs (96 to 103 atoms): 52 to 103 s each on 16 vCPUs (AMD EPYC).", "RPBE single point on a slab in our DFT code, with a search for lower electronic states, 2 runs (96 to 103 atoms): 39 to 83 s each on 16 vCPUs (AMD EPYC).", "searches for saddles and their ends with a learned potential, and not DFT (103 atoms): 18 s on one shared H100.", "rev-vdW-DF2 force constants of an adsorbate by finite differences in our DFT code, 2 runs (103 atoms): 621 to 830 s each on 16 vCPUs (AMD EPYC)."]}